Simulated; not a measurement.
{"formula": "Fr2CuO2", "space_group": "I4/mmm", "property": "optical response and colour of a metal", "method": {"name": "r²SCAN+rVV10", "program": "dft", "known_error": "In our tests on 21 metals, its reflectance near 633 nm missed the measured one by 4 percentage points in the median, but by 19 to 28 in copper, TiN and AuAl₂, and in an earlier test by 38 in VN."}, "notes": ["The spectrum is that of independent particles, without local fields or spin–orbit coupling. The free electrons' damping isn't calculated, but taken as 0.1 eV. The transitions between bands are smeared by 0.1 eV, and their lifetimes, which would smooth peaks and dips, are left out.", "A reflectance is a flat surface's at normal incidence, and the colour is that of its mirror reflection in daylight. They and ε are means over polarisations. The film is free-standing and has that mean ε, and the sunlight is AM1.5G. The sphere is far smaller than the wavelength, and a value for a range is a mean over photon energy. The dip is the lowest clear local minimum from 390 to 750 nm, and its place is only rough.", "The lowest plasmon is taken as the first energy at which ε₁ rises through zero with an ε₂ under 2, or under 5 if that zero is sharp. The strongest peak of energy loss can lie far higher.", "The remaining notes are on the crystal's structure and ground state.", "Nearly all the compounds of Fr from which the hull is built are copies of like elements' compounds, so a missing competing phase is likelier than usual.", "r²SCAN binds monovalent Cu in oxides too weakly against divalent Cu and the metal, by about 0.1 eV for each Cu atom in our test against measurement. So it makes Cu₂O unstable against CuO and Cu, though the real one is stable.", "Without a U, r²SCAN+rVV10 can turn an insulating oxide or halide with moments into a metal.", "r²SCAN+rVV10 can give a metal moments that are too large, or that the real one lacks, and can choose the wrong order."], "caution": "The crystal's structure or ground state is in some doubt; see the notes after the results.", "structure": {"cell": {"a": 4.38, "c": 13.868}, "sites": [["Fr", "4e", 0, 0, 0.3473], ["Cu", "2a", 0, 0, 0], ["O", "4e", 0, 0, 0.1239]], "relaxed_in": "r²SCAN+rVV10", "starting_structure": "a guess, made by putting other elements into another crystal's structure, with its cell estimated from like compounds, by learned potentials and a fit to DFT's volumes"}, "values": {"unscreened_plasma_energy_of_free_electrons_eV": 1.45, "least_unscreened_plasma_energy_over_polarisations_eV": 0.52, "polarisation_of_plasmon_and_onset": "across c", "lowest_plasmon_eV": 1.02, "interband_onset_eV": null, "width_of_clear_window_above_plasmon_eV": 3.18, "reflectance_percent": {"450 nm": 7, "550 nm": 36, "633 nm": 26, "650 nm": 25}, "permittivity_at_633_nm": {"ε1": -0.45, "ε2": 1.6}, "dip_in_reflectance": {"wavelength_nm": 510, "reflectance_percent": 5}, "interband_ε2": {"0.5 eV": 0.09, "0.75 eV": 0.0, "1 eV": 0.0, "1.25 eV": 0.0, "1.5 eV": 2.9, "2 eV": 1.0, "3 eV": 0.01, "5 eV": 2.8}, "plasmonic_quality_−ε1/ε2_at_633_nm": 0.28, "colour_CIELAB": {"L*": 56, "a*": 7, "b*": 43, "C*": 44}, "sunlight_absorbed_by_an_opaque_piece_percent": 78, "daylight_through_a_10_nm_film_percent": 97, "width_of_hyperbolic_range_eV": 0.67, "absorption_of_a_small_sphere_in_water_um2_per_um3": {"400 to 700 nm": 6.3, "700 to 1350 nm": 1.5}, "mean_interband_ε2_from_800_to_2500_nm": 0.34}, "ground_state": {"method": "r²SCAN+rVV10", "program": "dft", "energy_above_hull_meV_per_atom": 51, "magnetic_order": "ferromagnetic", "kind_of_order_is_decided_in_this_method": false}, "notes_on_the_results": {"notes": ["The free electrons' plasma energy is 1.45 eV (1.7 across c and 0.5 along c). The plasmon is given for light polarised across c, where the crystal conducts best. With the transitions between bands, the lowest plasmon lies at 1.02 eV, where that polarisation's ε₁ rises through zero and ε₂, with the free electrons' part, is 0.28. By axis, the lowest plasmons are: 1.02 eV across c and 2.30 eV (a zero at 0.20 eV is too damped) along c.", "Up to 8 eV, the mean ε₂ of the transitions between bands has local peaks of 6.7 at 1.7 eV, 0.65 at 3.6 eV and 3.4 at 5.2 eV. For light polarised across c, the ε₂ of the transitions between bands is already over 1 at 0.3 eV, the lowest energy that is looked at, so no onset is given. But it falls under 1 higher up. Counting only energies below 5 eV, it stays there longest from 0.40 eV, and that stretch ends at 4.20 eV. It stays under 1 from the plasmon up to 4.20 eV, which is a clear window of 3.18 eV.", "At 633 nm, by axis, ε is 2.6 + 0.04i across c and −6.6 + 4.8i along c. Depending on the polarisation, it reflects 6% across c and 68% along c, a contrast of 62 points.", "Between 0.5 and 5 eV, a small sphere of it in water absorbs with its most prominent peak at 2.09 eV, where its cross-section for each volume is 98 μm² per μm³ and ε is −3.4 + 0.74i for the polarisation that absorbs most. The sphere's plasmon needs ε₁ near −3.5 and a small ε₂.", "From 0.3 eV, the lowest energy that is looked at, to 0.97 eV the crystal is hyperbolic: ε₁ is negative for one polarisation and positive for another, and in both larger in size than ε₂. The loss matters least at 0.59 eV, where ε is −6.9 + 1.4i across c and 5.9 + 0.13i along c. Its upper end is set by the negative ε₁, and just beyond it ε is −0.26 + 0.32i across c. The next widest such range is from 1.92 to 2.29 eV.", "r²SCAN+rVV10 puts the filled d bands of Cu too high, so any transitions from them begin too low, in a true metal by some tenths of an eV. These are the figures of the magnetic order that is given, and can change much with that order. The plasma energy and colour can be far off if the moments are false.", "The remaining notes are on the crystal's structure and ground state.", "The magnetic order is undecided, since the lowest states are too close to rank with confidence."]}, "run_times": {"this_property": ["r²SCAN+rVV10 single point with independent-particle optics (5 atoms, 784 k-points, 38 empty bands, k·p interpolation between the k-points, spin-polarised): 55 min on 4 vCPUs (Intel Xeon)."]}}